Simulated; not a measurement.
{"material": "P6₃/m Si₃N₄(0001) on Fm-3m Pd(111)", "what": "A dielectric film's permittivity, and the inverse capacitance of its ideal interface, calculated in r²SCAN+rVV10", "check_against_measurements": "The interface capacitance from this method failed its check against measurements, so it is only an ideal, abrupt interface's and shouldn't be taken for a real device's. On six measured capacitors it did worse than guessing, being about 60 m²/F too low for two of amorphous Al₂O₃, for which sapphire stood in, and from 7 too low to 9 too high for the others. The permittivities were far better than guessing, but also missed the bars that were set beforehand: the static one through a few crystals with soft modes, and the electronic one narrowly.", "cell": {"method": "Both lattices are from r²SCAN+rVV10 in VASP, and the electrode is strained to fit the film. This is the pair's smallest fit, whose faces needn't be those that would grow. The learned potential PET-MAD, with D3's dispersion, relaxed 32 placings and chose the endings and how the two lie. r²SCAN+rVV10 in our DFT code then relaxed the stack to 0.01 eV/Å, within any symmetry that it nearly had, and with the electrode's last 3 Å held where that potential left it. The DFT runs have no spin. It wasn't searched for unstable modes, and nothing tests whether the two would react.", "film": {"bulk_lattice_lengths_A": [7.597, 7.597, 2.903], "atoms": 105, "thickness_between_outer_atoms_A": 20.6, "plane_at_the_interface_before_relaxing": "3 Si and 4 N"}, "electrode": {"bulk_lattice_lengths_A": [3.897, 3.897, 3.897], "atoms": 35, "thickness_between_outer_atoms_A": 8.9, "plane_at_the_interface_before_relaxing": "7 Pd", "strain_in_the_plane": "+4.2% and +4.2%"}, "shortest_distance_across": "2.01 Å, from the electrode's Pd to the film's N"}, "definitions": "The permittivity is along the film's normal. For a film of thickness t, 1/C per area is t/(ε ε₀) plus this one interface's inverse capacitance, and a capacitor's other interface adds its own. t counts from where the film would begin if all its atoms had the density of its middle, and each Å by which that plane is moved into the film adds 11.29/ε m²/F. A negative value only means that the film acts thinner than t. The added oxide thickness is the same quantity in Å of SiO₂. The electrode's imperfect screening is included. A small part of that, the Fermi level's rise within its bands, was worked out from its levels outside the program. Here t counts from 0.87 Å above the electrode's highest atom. Our DFT code's own output counts t from the input's dielectric_boundary, midway between the two sides, and lacks that small part, so it prints another value.", "with_relaxed_ions": {"method": "r²SCAN+rVV10, on 4×4 k-points with 0.15 eV of Gaussian smearing. A charged sheet over the film draws in 3×10¹² electrons per cm², and the values come from a straight line through the potential's change in the film. The ions relax in its field, at 0 K, with the film free along its normal and in shear but clamped in its plane. Constant forces cancel those that the first relaxation left.", "program": "Our DFT code (PAW, 500 eV)", "known_error": "The permittivity was a median of 4% from measurements at room temperature, on 39 crystals, but four of the five measured above 30 came out 18 to 110% too high. The inverse capacitance failed its check, and in trials on about 40 stacks a thicker film, a tighter relaxation or an electrode's finer k-mesh moved it by up to 0.8 m²/F, but for one that then fell into another structure.", "errors_from_the_lines_bend_and_any_leak_alone": {"permittivity": 0.02, "inverse_capacitance_m2_per_F": 0.05}, "static_permittivity": 7.78, "inverse_interface_capacitance_m2_per_F": -1.0, "added_oxide_thickness_A": -0.3}, "with_frozen_ions": {"method": "r²SCAN+rVV10, on 4×4 k-points with 0.15 eV of Gaussian smearing. A charged sheet over the film draws in 3×10¹² electrons per cm², and the values come from a straight line through the potential's change in the film. The ions are frozen.", "program": "Our DFT code (PAW, 500 eV)", "known_error": "The permittivity was 5% too high on average, against 36 measured crystals. This inverse capacitance wasn't compared with measurements. A k-mesh twice as fine moved it by up to 0.3 m²/F on ten electrodes. VASP repeated it within 0.5 on five of the six stacks that had a value in both codes.", "errors_from_the_lines_bend_and_any_leak_alone": {"permittivity": 0.02, "inverse_capacitance_m2_per_F": 0.2}, "electronic_permittivity": 4.11, "inverse_interface_capacitance_m2_per_F": -2.4, "added_oxide_thickness_A": -0.8}, "bulk_crystal": {"method": "The dielectric response of the film's bulk crystal in r²SCAN+rVV10, along the film's normal, at 0 K and in a fixed cell", "program": "our DFT code", "known_error": "Against measurements, the electronic value was 5% too high on average (41 crystals). The static one was a median of 5% off (43), but up to 60% too high where a mode is soft, and over three times too high in rutile.", "pressure_at_this_lattice_GPa": 0.1, "static_permittivity": 7.77, "electronic_permittivity": 4.09}, "structure": {"about": "As relaxed above. The first 105 atoms are the film's.", "cell_in_the_plane_A": [[7.597, 0.0], [-3.799, 6.579]], "symbols": "Si Si Si N N N N Si Si Si N N N N Si Si Si N N N N Si Si Si N N N N Si Si Si N N N N Si Si Si N N N N Si Si Si N N N N Si Si Si N N N N Si Si Si N N N N Si Si Si N N N N Si Si Si N N N N Si Si Si N N N N Si Si Si N N N N Si Si Si N N N N Si Si Si N N N N Pd Pd Pd Pd Pd Pd Pd Pd Pd Pd Pd Pd Pd Pd Pd Pd Pd Pd Pd Pd Pd Pd Pd Pd Pd Pd Pd Pd Pd Pd Pd Pd Pd Pd Pd", "positions_A": "0.06 2.69 36.62; -1.44 5.18 36.62; 1.47 5.23 36.62; 0.03 4.36 37.08; 1.43 1.91 36.87; 4.80 4.38 36.87; 5.25 0.23 36.87; 4.01 3.89 35.47; 5.22 1.16 35.47; 2.25 1.47 35.47; 3.83 2.17 35.43; 2.38 4.53 35.37; -1.00 2.24 35.37; -1.30 6.32 35.37; -0.15 2.64 33.89; -1.38 5.39 33.89; 1.62 5.07 33.89; 0.03 4.36 33.95; 1.41 1.90 33.95; 4.80 4.40 33.95; 5.27 0.22 33.95; 4.03 3.89 32.49; 5.21 1.14 32.49; 2.24 1.49 32.49; 3.83 2.17 32.48; 2.44 4.58 32.46; -0.99 2.16 32.46; -1.37 6.34 32.46; -0.18 2.65 31.01; -1.36 5.40 31.01; 1.62 5.05 31.01; 0.03 4.36 31.02; 1.41 1.94 31.03; 4.84 4.38 31.03; 5.24 0.19 31.03; 4.04 3.89 29.57; 5.21 1.13 29.57; 2.24 1.50 29.57; 3.83 2.17 29.57; 2.45 4.59 29.56; -0.99 2.15 29.56; -1.38 6.35 29.57; -0.18 2.65 28.11; -1.35 5.40 28.12; 1.62 5.04 28.11; 0.03 4.36 28.11; 1.40 1.95 28.12; 4.85 4.38 28.12; 5.23 0.18 28.12; 4.04 3.89 26.67; 5.21 1.13 26.66; 2.24 1.50 26.67; 3.83 2.17 26.66; 2.46 4.59 26.66; -0.99 2.15 26.66; -1.38 6.35 26.67; -0.18 2.65 25.21; -1.35 5.40 25.22; 1.62 5.04 25.21; 0.03 4.36 25.21; 1.40 1.95 25.21; 4.85 4.38 25.21; 5.24 0.18 25.21; 4.04 3.89 23.76; 5.21 1.13 23.75; 2.24 1.50 23.76; 3.83 2.17 23.76; 2.46 4.59 23.76; -0.99 2.15 23.76; -1.38 6.35 23.77; -0.17 2.65 22.31; -1.35 5.40 22.32; 1.62 5.04 22.31; 0.03 4.36 22.31; 1.41 1.95 22.31; 4.85 4.38 22.31; 5.24 0.19 22.30; 4.04 3.89 20.86; 5.22 1.13 20.84; 2.25 1.50 20.86; 3.84 2.17 20.84; 2.45 4.59 20.86; -0.97 2.15 20.85; -1.37 6.35 20.87; -0.15 2.64 19.41; -1.36 5.40 19.42; 1.62 5.05 19.41; 0.03 4.36 19.38; 1.44 1.96 19.40; 4.84 4.38 19.41; 5.25 0.19 19.38; 4.04 3.88 17.94; 5.24 1.12 17.89; 2.28 1.52 17.94; 3.87 2.17 17.88; 2.45 4.56 17.97; -0.96 2.14 17.96; -1.34 6.39 18.01; -0.15 2.63 16.52; -1.42 5.49 16.54; 1.66 5.01 16.50; 0.01 4.40 16.54; 1.44 1.97 16.49; 4.90 4.41 16.60; 5.25 0.15 16.46; 0.93 1.84 6.00; 1.47 0.27 8.16; 0.42 3.41 10.29; 1.00 1.88 12.48; 2.10 3.28 14.80; -1.24 3.72 6.00; -0.70 2.15 8.16; -1.81 5.33 10.27; -1.30 3.75 12.31; -0.24 4.95 14.46; 5.82 0.90 6.00; 2.56 5.91 8.16; 5.25 2.43 10.27; 5.78 0.83 12.39; -0.82 2.22 14.43; 4.19 5.60 6.00; 4.73 4.03 8.16; -0.15 0.60 10.30; 4.24 5.68 12.52; 1.66 0.47 14.91; 3.65 2.78 6.00; 4.19 1.21 8.16; 3.16 4.33 10.33; 3.69 2.71 12.56; 4.68 4.03 14.64; -0.70 6.54 6.00; -0.15 4.97 8.16; 2.58 1.54 10.30; -0.71 6.55 12.46; 4.31 1.14 14.77; 1.47 4.66 6.00; 2.02 3.09 8.16; 0.92 6.17 10.28; 1.59 4.65 12.48; 2.81 6.10 14.72"}, "run_times": ["structure search with the learned potential PET-MAD and D3 (140 atoms): 394 s on 16 vCPUs (Intel Xeon).", "r²SCAN+rVV10 relaxation of the stack in our DFT code (140 atoms): 409 s on 16 vCPUs (AMD EPYC).", "r²SCAN+rVV10 gating of the stack with frozen ions in our DFT code (140 atoms): 796 s on 16 vCPUs (AMD EPYC).", "r²SCAN+rVV10 gating of the stack with relaxed ions in our DFT code (140 atoms): 1,562 s on 32 vCPUs (AMD EPYC).", "r²SCAN+rVV10 dielectric response of the bulk crystal in our DFT code (14 atoms): 41 s on 16 vCPUs (AMD EPYC)."]}